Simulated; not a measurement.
{"formula": "Cs3Np3ZrSe8", "space_group": "R-3m", "property": "band gap", "method": {"name": "HSE06, without phonons or spin–orbit coupling", "program": "dft", "known_error": "We have no test on such magnets, and in our tests on four magnetic dioxides of actinides HSE06 missed the measured gap by 0.3 eV on average."}, "notes": ["HSE06 with spin–orbit coupling isn't set up here for magnets.", "Spin–orbit coupling, which is left out, splits a partly filled f shell, and may change this gap markedly.", "The remaining notes are on the crystal's structure and ground state.", "A partly filled 5f shell has several states in r²SCAN, and a calculation can end in one that is up to 0.1 eV per atom above the lowest, with another gap and another ranking of the magnetic orders.", "The ground state's moments on neptunium are the spins alone, without the orbital moments that spin–orbit coupling brings. The real moments on neptunium, and their order, may be quite different, or they may vanish.", "r²SCAN puts the filled 5f levels of neptunium too high and the empty ones too low, so the real gap may be much wider than r²SCAN's.", "The ground state's two gaps alone don't show whether spin–orbit coupling has inverted the bands.", "r²SCAN+rVV10 can choose the wrong magnetic order, or give one to a crystal that really has none."], "caution": "The crystal's structure or ground state is in some doubt; see the notes after the results.", "structure": {"cell": {"a": 8.422, "c": 25.349}, "sites": [["Cs", "9d", 0.5, 0, 0.5], ["Np", "9e", 0.5, 0, 0], ["Zr", "3a", 0, 0, 0], ["Se", "6c", 0, 0, 0.2698], ["Se", "18h", 0.156, 0.844, 0.0604]], "relaxed_in": "r²SCAN+rVV10", "starting_structure": "a calculated one from the Alexandria database"}, "values": {"band_gap_eV": 1.26, "gap_type": "direct", "valence_top_at": "Γ", "conduction_bottom_at": "Γ", "least_direct_gap_eV": 1.26, "band_gap_with_spin_orbit_eV": null}, "ground_state": {"method": "r²SCAN+rVV10", "program": "dft", "energy_above_hull_meV_per_atom": null, "band_gap_eV": 0.36, "band_gap_with_spin_orbit_eV": 0.09, "magnetic_order": "ferromagnetic", "kind_of_order_is_decided_in_this_method": false}, "notes_on_the_results": {"notes": ["Both edges belong to the majority spin.", "The remaining notes are on the crystal's structure and ground state.", "The magnetic order is undecided, since the lowest states are too close to rank with confidence.", "The gap depends on the order: in r²SCAN+rVV10 and on the same k-points, another state, with opposed spins and no net moment, has a gap that is 0.09 eV wider.", "A run with spin–orbit coupling can settle in several states, so it was started both afresh and from the saved density of a run without the coupling. The start from the density gives the values with the coupling, since it ended 41 meV per Np atom below the fresh start, which had no gap, or one under 0.05 eV. These starts can't rule out a still lower state. Each run that read the density was on the DFT code, and its time includes a repeat of the run that saved it."]}, "run_times": {"this_property": ["HSE06 single point with band energies (15 atoms, 16 k-points, bands at 2 k-points, spin-polarised): 22 min on 16 vCPUs (Intel Xeon).", "HSE06 single point with band energies (15 atoms, 16 k-points, bands at 2 k-points, spin-polarised): 5.5 min on 32 vCPUs (Intel Xeon).", "PBEsol+U single point, 2 runs (15 atoms, 9 k-points, spin-polarised): 8 s to 3.9 min each on 4 vCPUs (AMD EPYC).", "PBEsol+U search for the lowest filling of the orbitals (15 atoms, 9 k-points, spin-polarised, light settings): 2.4 min on 4 vCPUs (AMD EPYC).", "Together these used 9.2 vCPU-hours."]}}